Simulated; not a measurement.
{"formula": "Al", "space_group": "Fm-3m", "property": "sound speeds, the Debye temperature, and rough estimates of the thermal conductivity", "method": {"name": "Christoffel's equation for sound, starting from the crystal as relaxed in BLYP", "program": "dft", "run_in": "BLYP", "by_quantity": ["Debye temperature, longitudinal speed of sound, transverse speed of sound: BLYP, from the elastic constants"], "in_general": "The elastic constants, from strained cells in the ground state's own method, give the speeds and the Debye temperature. Cahill's model gives the conductivity of a glass, and Slack's formula a rough one for the crystal, with no scattering calculated and the anharmonicity guessed from Poisson's ratio. In our test on 51 measured crystals, with r²SCAN's elastic constants, Slack's was typically off by a factor of 2.6, either way. The ground state's own program gives the stresses. Our own scripts fit the elastic constants to them, and apply the published formulas."}, "structure": {"cell": {"a": 4.113}, "sites": [["Al", "4a", 0, 0, 0]], "relaxed_in": "BLYP", "starting_structure": "a measured one from the Crystallography Open Database"}, "values": {"longitudinal_sound_speed_of_a_polycrystal_in_km/s": 5.24, "shear_sound_speed_of_a_polycrystal_in_km/s": 2.16, "Debye_mean_of_the_sound_speeds_in_km/s": 2.44, "highest_sound_speed_in_any_direction_in_km/s": 5.39, "lowest_sound_speed_in_any_direction_in_km/s": 2.0, "acoustic_impedance_of_a_polycrystal_in_MRayl": 13.5, "Debye_temperature_from_the_elastic_constants_in_K": 281, "least_lattice_thermal_conductivity_at_300_K_by_Cahill's_model_in_W/(m_K)": 0.72, "lattice_thermal_conductivity_at_300_K_by_Slack's_formula_in_W/(m_K)": null}, "notes_on_the_results": {"notes": ["Sound, from the elastic constants by the DFT code's BLYP: in a polycrystal 5.24 km/s lengthwise and 2.16 in shear, from a bulk modulus of 54.8 GPa, a shear modulus of 12.0 GPa and a density of 2.57 g/cm³. Its acoustic impedance is 13.5 MRayl.", "The three waves' speeds in km/s are 5.39, 2.00 and 2.00 along a. Over all directions they range from 2.00 to 5.39.", "Debye temperature: 281 K, from a mean speed of 2.44 km/s, which is over the single crystal's directions and weights the slowest waves most.", "Cahill's model gives 0.72 W/(m K) at 300 K for the conductivity that its lattice would have as a glass, which is roughly the least that it could have.", "In BLYP it is a metal, whose electrons carry and scatter heat, so Slack's estimate is left out."]}, "run_times": {"this_calculation": ["BLYP relaxation in a fixed cell for the elastic constants, 2 runs (1 atom, 28×28×28 k-mesh, 1 step): 4 s each on 4 vCPUs (AMD EPYC)."]}}